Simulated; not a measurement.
{"formula": "SrMg2Cu2Sn2", "space_group": "R-3m", "property": "Bader charges", "method": {"name": "r²SCAN, with Bader's analysis of the density", "program": "our DFT code", "known_error": "In our tests on over 100 crystals, our DFT code's and VASP's mean charges of an element differed by 0.01 e in the median, and by about 0.3 e at most, in perchlorates, where our DFT code's match a calculation with all the electrons."}, "notes": ["A Bader charge is not an oxidation state: in a salt it's usually smaller, and in an alloy it also counts how the atoms share the space.", "Our own script averages the atoms' charges, and gives any maximum of the density on a bond between two like atoms of a non-metal or metalloid to those atoms.", "Electrons between the atoms, as in an electride, count as an atom's unless the density has a maximum there.", "The values leave out spin–orbit coupling."], "values": {"mean_charges_e": {"Sr": 1.39, "Mg": 1.52, "Cu": -0.7, "Sn": -1.52}, "mean_basin_volumes_Å3": {"Sr": 21.1, "Mg": 6.9, "Cu": 22.3, "Sn": 38.8}}, "structure": {"cell": {"a": 4.516, "c": 26.689}, "sites": [["Sr", "3a", 0, 0, 0], ["Mg", "6c", 0, 0, 0.1365], ["Cu", "6c", 0, 0, 0.4335], ["Sn", "6c", 0, 0, 0.2501]], "relaxed_in": "r²SCAN", "starting_structure": "a calculated one from the Alexandria database"}, "ground_state": {"method": "r²SCAN", "program": "our DFT code", "energy_above_hull_meV_per_atom": 42, "magnetic_order": "none"}, "run_times": {"this_property": ["Our DFT code, r²SCAN single point with Bader charges (7 atoms, 722 k-points): 22 s on 4 vCPUs (AMD EPYC)."]}}